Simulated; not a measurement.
{"formula": "ThCd2", "space_group": "P6/mmm", "property": "orbital make-up of the electronic states", "method": {"name": "r²SCAN, with Löwdin's projections of the states", "program": "our DFT code", "known_error": "In our tests on 61 crystals, our DFT code and VASP agreed within 0.05 eV on a centre and 1 point on a share nine times in ten, but another choice of orbitals often changes a share by 10 to 60% of itself, and typically moves a centre by 0.1 eV, or by 0.3 for an early metal's d and 0.7 for a metal's p."}, "notes": ["Our DFT code projects the states on free atoms' orbitals, made orthogonal by Löwdin's method, and our own script averages over energy, so counts and shares are approximate.", "A shell's centre is the mean energy of the middle 80% of its filled states, over all its element's atoms, and its marks are the means around their 10% and 90% points. Its count includes its share of the bonds, so a formally empty shell has one too.", "In our tests against measurement (in arXiv:1505.05245 and arXiv:2007.11150), r²SCAN put the d states of Zn and Cd 1.6 to 3.2 eV too high.", "Energies are from the Fermi level, and states are counted down to −12 eV, or −17 for Th 6d and Cd 4d. A shell may have gaps between its marks, so its centre is a mean and needn't be a level. Weight in a distant band can pull a mark far out, and the centre too.", "Densities of states are of both spins, and are converged to about 5%, except beside narrow peaks and in dips. Those at the Fermi level are averaged over about 0.1 eV, so beside a steep edge they take in its tail.", "The rest of the states lies in shells that aren't named, such as most elements' outer s, or in no orbital, as between the atoms. Most metals' empty p shells aren't projected on, so their neighbours' counts and shares take in part of that weight.", "The d shell of Th is wide enough to take in part of the neighbours' states, so its weight in the filled states and at the Fermi level can be too high.", "The f shell of Th is empty in the free atom, so its count is mixed in from other states, and its weight in the filled states and at the Fermi level depends much on the projection.", "These states are calculated without spin–orbit coupling, which would split Th 5f and Th 6d."], "structure": {"cell": {"a": 5.071, "c": 3.422}, "sites": [["Th", "1a", 0, 0, 0], ["Cd", "2d", "1/3", "2/3", 0.5]], "relaxed_in": "r²SCAN", "starting_structure": "a calculated one from the Materials Project"}, "values": {"filled_shells": {"Th 6d": {"electrons_per_atom": 3.6, "centre_eV": -1.92, "lower_mark_eV": -5.2, "upper_mark_eV": -0.3}, "Th 5f": {"electrons_per_atom": 0.5, "centre_eV": -1.05, "lower_mark_eV": -4.5, "upper_mark_eV": -0.1}, "Cd 4d": {"electrons_per_atom": 9.9, "centre_eV": -9.1, "lower_mark_eV": -9.5, "upper_mark_eV": -8.7}}, "states_at_the_fermi_level_per_eV_per_atom": 0.74, "mean_states_per_eV_per_atom_in_ranges_from_the_fermi_level": {"−1.5 to 0 eV": 0.68, "−0.3 to 0 eV": 0.68, "0 to 0.3 eV": 0.75, "0 to 1.5 eV": 1.02}, "shares_at_the_fermi_level_percent": {"Th 6d": 54, "Th 5f": 18, "Cd 4d": 2, "the rest": 27}, "states_at_the_fermi_level_per_eV_per_atom_of_its_element": {"Th 6d": 1.19, "Th 5f": 0.39, "Cd 4d": 0.017}}, "ground_state": {"method": "r²SCAN", "program": "our DFT code", "energy_above_hull_meV_per_atom": 0, "magnetic_order": "none"}, "notes_on_the_results": {"notes": ["Within 1.5 eV of the Fermi level the density of states, per eV and atom and averaged over about 0.1 eV, is highest (1.85) at the upper end of that range. Within 1.5 eV of the Fermi level it is lowest (0.43) at −0.90 eV."]}, "run_times": {"this_property": ["Our DFT code, r²SCAN single point with density of states (3 atoms, 640 k-points, 4,275-point k-mesh for the density of states): 15 s on 4 vCPUs (AMD EPYC)."]}}